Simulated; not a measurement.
{"material": "amorphous Si₃₀Ge₁₇Se₅₃", "family": "selector and phase-change alloys", "design": {"base": "Se", "second": "Si", "second_percent": 30, "third": "Ge", "third_percent": 17, "fourth": null, "fourth_percent": 0}, "nominal_atomic_percent": {"Ge": 17.0, "Se": 53.0, "Si": 30.0}, "method": "One cell of this glass, which learned potentials quenched from the melt and DFT then relaxed. One cell's values scatter about the glass's. The melts were cooled under a load, which was chosen to bring six trial glasses near their measured densities. So fast a quench leaves more disorder than a real glass has, and the composition may really crystallise or unmix. VASP then calculated the cells in r²SCAN+rVV10 at one k-point, without spin. A cell counts as relaxed if no force is over 0.15 eV/Å. A learned potential proposes how the ions follow a strain or a field, and directions in which it slides are pinned. That can leave one cell's modulus a fifth too high. The moduli are Voigt's averages, an upper bound. Neighbours are counted within 0.4 Å of the sum of their covalent radii but not across four-membered rings, and their means are over the atoms. The mean bond length averages each kind of bond's median. The formation energy is from the elements' crystals and molecules, whose runs had their own cutoff and k-meshes, with no correction. The electrons' responses are plain r²SCAN's. The spectrum is of independent electrons on a finer mesh, with the empty bands raised by HSE06's shift. Tauc's line is fitted where α is 100,000 to 400,000 per cm. The index is at 1550 nm, from that spectrum alone. The index leaves out the defects' absorption, below the Tauc gap or under 0.25 eV in r²SCAN. A nearly gapless cell's index can be a fifth from the others'.", "check_against_measurements": {"summary": "Against measurements on chalcogenide films and glasses, this method's mean error, and its root-mean-square error in a change, were: density 3% low and 4% (32 cases, and 1 with no value); Young's modulus 14% low and 20% (32 cases); index 7% high and 11% (18 cases); dielectric constant κ 4% high and 24% (8 cases, and 2 with no value); Tauc gap 22% low and 29% (27 cases). Over amorphous materials of all sorts, they were 1% high and 2% for 50 bond lengths, and 1% high and 13% for 53 coordination numbers. Between like materials the Tauc gap did no better than predicting no change. There were too few cases to judge dielectric constant κ. No formation energy or thermal conductivity was compared.", "properties": {"density": {"bar": "met", "least_change_taken_as_resolved": "10%"}, "Young's modulus": {"bar": "missed, with an error in a change of 20%, against a bar of 13% and 44% for predicting no change", "least_change_taken_as_resolved": "22%"}, "refractive index": {"bar": "missed, with an error in a change of 11%, against a bar of 3.5% and 22% for predicting no change", "least_change_taken_as_resolved": "13%"}, "mean bond length": {"bar": "missed, with an error in a change of 2.7% among films, against a bar of 2% and 22% for predicting no change", "least_change_taken_as_resolved": "4%"}, "mean coordination number": {"bar": "missed, with an error in a change of 13% (15% among films), against a bar of 10% and 69% for predicting no change", "least_change_taken_as_resolved": "17%"}}, "failed": {"Tauc gap, between like materials": "an error in a change of 29%, against a bar of 9% and 24% for predicting no change"}}, "atoms_in_the_cell": {"Ge": 17, "Se": 53, "Si": 30}, "density_g_per_cm3": 3.823, "youngs_modulus_gpa": 26.633, "mean_coordination": 2.92, "mean_bond_length_angstrom": 2.37, "formation_energy_ev_per_atom": -0.232, "static_dielectric_constant": 10.813, "refractive_index": 2.711, "tauc_gap_ev": 1.411, "bulk_modulus_gpa": 20.348, "shear_modulus_gpa": 10.389, "electronic_dielectric_constant": 7.38, "hse06_gap_between_levels_at_gamma_ev": 0.986, "failures": [], "structure_from_the_learned_potential": {"cubic_cell_side_angstrom": 14.056, "positions_angstrom": {"Ge": [[3.681, 0.07, 9.036], [1.126, 12.575, 11.754], [12.591, 11.025, 6.297], [0.719, 12.105, 9.249], [9.623, 13.676, 5.977], [12.973, 3.196, 10.883], [2.097, 10.054, 8.755], [8.858, 2.064, 11.109], [6.22, 0.57, 7.605], [12.384, 11.995, 8.514], [10.11, 9.681, 3.735], [6.658, 8.093, 7.505], [8.044, 1.613, 5.997], [11.778, 12.982, 4.837], [3.255, 10.037, 11.005], [7.64, 10.447, 3.651], [8.26, 10.147, 7.241]], "Se": [[0.019, 6.939, 9.663], [13.13, 4.973, 12.677], [8.415, 1.231, 13.318], [6.315, 1.305, 2.236], [13.304, 0.54, 3.955], [4.42, 11.924, 3.192], [13.977, 5.606, 5.16], [6.978, 11.216, 12.547], [3.591, 13.904, 0.477], [6.95, 2.642, 9.783], [3.922, 9.923, 0.172], [0.834, 9.947, 12.055], [12.173, 1.687, 14.05], [5.943, 13.013, 5.745], [10.663, 7.392, 12.198], [5.01, 3.141, 12.875], [3.563, 12.579, 11.136], [8.025, 12.823, 9.661], [9.673, 4.634, 0.451], [3.821, 10.369, 7.055], [4.727, 6.355, 1.304], [10.253, 4.024, 10.734], [1.528, 9.116, 4.412], [7.005, 4.835, 3.789], [11.192, 6.57, 7.005], [1.96, 3.912, 1.018], [11.612, 11.607, 2.806], [12.578, 1.408, 7.707], [4.724, 5.472, 9.556], [10.49, 9.701, 6.156], [7.088, 5.983, 12.306], [5.091, 7.995, 4.488], [11.283, 13.388, 11.646], [1.773, 3.621, 8.237], [2.961, 1.031, 4.127], [1.604, 2.303, 11.747], [5.928, 8.798, 9.998], [0.975, 11.355, 1.438], [2.735, 6.027, 12.362], [9.317, 3.474, 6.837], [3.251, 4.613, 4.443], [2.725, 6.816, 7.139], [1.642, 13.719, 7.774], [11.249, 10.304, 9.812], [11.351, 7.683, 3.226], [4.674, 2.507, 7.176], [9.835, 1.786, 2.904], [12.554, 3.985, 2.784], [10.555, 10.572, 13.782], [0.936, 7.632, 1.104], [8.027, 12.101, 1.743], [7.885, 8.306, 0.712], [8.326, 6.604, 8.737]], "Si": [[2.571, 6.089, 0.578], [11.475, 2.917, 6.354], [13.934, 8.961, 5.999], [9.043, 10.728, 9.446], [2.821, 3.819, 12.972], [7.954, 11.944, 5.657], [12.447, 7.322, 5.261], [1.66, 9.604, 0.143], [4.92, 5.843, 3.556], [10.27, 12.423, 1.035], [4.945, 3.435, 10.606], [4.348, 2.647, 4.942], [10.478, 0.265, 13.579], [4.393, 0.106, 2.621], [3.269, 8.545, 5.796], [6.622, 6.532, 10.165], [10.943, 13.903, 8.036], [3.22, 11.796, 1.27], [10.917, 5.158, 12.663], [13.899, 4.689, 9.016], [8.31, 10.434, 0.13], [11.79, 2.256, 4.089], [2.948, 2.351, 9.821], [8.453, 7.786, 12.56], [12.708, 4.846, 6.936], [11.03, 3.055, 1.399], [9.825, 0.11, 10.055], [1.0, 8.086, 7.959], [6.539, 2.572, 4.164], [7.799, 9.594, 11.128]]}}, "structure_relaxed_by_dft": {"cubic_cell_side_angstrom": 13.959, "positions_angstrom": {"Ge": [[3.611, 13.874, 8.916], [0.954, 12.414, 11.74], [12.529, 10.926, 6.151], [0.596, 11.992, 9.229], [9.577, 13.688, 5.796], [12.982, 3.131, 10.825], [2.022, 9.998, 8.77], [8.9, 2.066, 10.978], [6.194, 0.414, 7.683], [12.238, 11.875, 8.366], [9.958, 9.579, 3.698], [6.741, 7.969, 7.4], [7.919, 1.658, 5.963], [11.681, 12.799, 4.7], [3.16, 9.861, 11.005], [7.532, 10.413, 3.626], [8.195, 10.14, 7.18]], "Se": [[0.084, 6.844, 9.628], [13.138, 4.921, 12.631], [8.487, 1.227, 13.19], [6.167, 1.398, 2.125], [13.254, 0.454, 3.963], [4.32, 11.915, 3.163], [13.954, 5.602, 5.157], [6.579, 10.869, 12.451], [3.328, 13.885, 0.506], [7.023, 2.671, 9.635], [3.767, 9.824, 0.289], [0.718, 9.748, 12.03], [12.267, 1.665, 0.018], [5.876, 12.964, 5.629], [10.638, 7.352, 12.121], [5.046, 3.067, 12.766], [3.406, 12.483, 11.097], [8.005, 12.683, 9.926], [9.684, 4.578, 0.435], [3.791, 10.439, 7.109], [4.71, 6.366, 1.314], [10.268, 4.043, 10.602], [1.557, 9.163, 4.42], [7.001, 4.896, 3.791], [11.167, 6.518, 7.013], [2.027, 3.828, 1.034], [11.478, 11.454, 2.611], [12.441, 1.465, 7.764], [4.696, 5.361, 9.494], [10.409, 9.569, 6.114], [6.989, 5.929, 12.29], [5.092, 8.09, 4.444], [11.451, 13.444, 11.465], [1.846, 3.582, 8.125], [2.928, 1.096, 4.204], [1.637, 2.294, 11.621], [5.801, 8.68, 9.795], [0.806, 11.292, 1.444], [2.754, 6.014, 12.315], [9.27, 3.567, 6.65], [3.262, 4.671, 4.466], [2.798, 6.855, 7.127], [1.449, 13.655, 7.782], [11.162, 10.147, 9.689], [11.174, 7.57, 3.188], [4.787, 2.508, 7.163], [9.803, 1.76, 2.852], [12.555, 3.931, 2.804], [10.264, 10.679, 13.334], [0.849, 7.489, 1.209], [7.881, 12.061, 1.657], [7.945, 8.23, 0.784], [8.393, 6.634, 8.853]], "Si": [[2.547, 6.038, 0.629], [11.4, 2.908, 6.312], [13.828, 8.864, 5.937], [8.961, 10.625, 9.428], [2.865, 3.784, 12.875], [7.899, 11.936, 5.582], [12.338, 7.244, 5.197], [1.513, 9.481, 0.233], [4.926, 5.898, 3.564], [10.133, 12.355, 0.928], [4.98, 3.311, 10.493], [4.363, 2.701, 4.943], [10.562, 0.294, 13.427], [4.267, 0.198, 2.591], [3.303, 8.616, 5.82], [6.569, 6.449, 10.126], [10.843, 13.8, 7.9], [3.046, 11.748, 1.295], [10.933, 5.123, 12.554], [13.882, 4.601, 8.956], [8.11, 10.362, 0.067], [11.742, 2.19, 4.084], [3.006, 2.227, 9.669], [8.42, 7.682, 12.505], [12.682, 4.788, 6.912], [11.053, 3.019, 1.387], [9.82, 0.084, 9.966], [0.992, 8.035, 7.899], [6.517, 2.624, 4.082], [7.661, 9.41, 11.024]]}}, "run_times": ["melt and quench on a learned NEP in LAMMPS, and an anneal on PET-MAD-S 1.6, 6 runs (100 atoms): 1,496 to 1,536 s each on 4 vCPUs (AMD EPYC).", "r²SCAN+rVV10 relaxation in VASP, 6 runs (100 atoms): 563 to 1,975 s each on 16 vCPUs (AMD EPYC).", "r²SCAN response to a field in VASP, 4 runs (100 atoms): 977 to 2,555 s each on 16 vCPUs (AMD EPYC, Intel Xeon).", "r²SCAN+rVV10 force constants in VASP, 4 runs (100 atoms): 397 to 1,059 s each on 16 vCPUs (AMD EPYC).", "r²SCAN+rVV10 elastic constants in VASP, 6 runs (100 atoms): 877 to 1,376 s each on 16 vCPUs (AMD EPYC).", "HSE06 levels in VASP, 4 runs (100 atoms): 88 to 185 s each on 16 vCPUs (AMD EPYC, Intel Xeon).", "r²SCAN optical spectrum in VASP, 4 runs (100 atoms): 424 to 729 s each on 16 vCPUs (AMD EPYC)."]}